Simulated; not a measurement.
{"formula": "Mg5Ir3", "space_group": "Cmmm", "property": "Bader charges", "method": {"name": "r²SCAN, with Bader's analysis of the density", "program": "our DFT code", "known_error": "In our tests on over 100 crystals, our DFT code's and VASP's mean charges of an element differed by 0.01 e in the median, and by about 0.3 e at most, in perchlorates, where our DFT code's match a calculation with all the electrons."}, "notes": ["Sites are numbered by element in the order of the structure's list, and are given only where an element's atoms differ by 0.05 e or more.", "A Bader charge is not an oxidation state: in a salt it's usually smaller, and in an alloy it also counts how the atoms share the space.", "Our own script averages the atoms' charges, and gives any maximum of the density on a bond between two like atoms of a non-metal or metalloid to those atoms.", "Electrons between the atoms, as in an electride, count as an atom's unless the density has a maximum there.", "The values leave out spin–orbit coupling."], "values": {"mean_charges_e": {"Mg": 1.56, "Ir": -2.6}, "charges_of_unlike_sites_e": {"Mg1": 1.48, "Mg2": 1.58, "Mg3": 1.59, "Ir1": -2.54, "Ir2": -2.64}, "mean_basin_volumes_Å3": {"Mg": 5.5, "Ir": 32.6}}, "structure": {"cell": {"a": 6.372, "b": 8.843, "c": 4.434}, "sites": [["Mg", "2a", 0, 0, 0], ["Mg", "4e", 0.25, 0.25, 0], ["Mg", "4h", 0.273, 0, 0.5], ["Ir", "2b", 0.5, 0, 0], ["Ir", "4j", 0, 0.2391, 0.5]], "relaxed_in": "r²SCAN", "starting_structure": "a calculated one from the Alexandria database"}, "ground_state": {"method": "r²SCAN", "program": "our DFT code", "energy_above_hull_meV_per_atom": 70, "magnetic_order": "none"}, "run_times": {"this_property": ["Our DFT code, r²SCAN single point with Bader charges (8 atoms, 672 k-points): 19 s on 4 vCPUs (AMD EPYC)."]}}